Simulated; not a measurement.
{"material": "amorphous As₃₄Ag₂₁Se₂₃S₂₂", "family": "selector and phase-change alloys", "design": {"base": "As", "second": "S", "second_percent": 22, "third": "Ag", "third_percent": 21, "fourth": "Se", "fourth_percent": 23}, "nominal_atomic_percent": {"Ag": 21.0, "As": 34.0, "S": 22.0, "Se": 23.0}, "method": "One cell of this glass, which learned potentials quenched from the melt and DFT then relaxed. One cell's values scatter about the glass's. The melts were cooled under a load, which was chosen to bring six trial glasses near their measured densities. So fast a quench leaves more disorder than a real glass has, and the composition may really crystallise or unmix. VASP then calculated the cells in r²SCAN+rVV10 at one k-point, without spin. A cell counts as relaxed if no force is over 0.15 eV/Å. A learned potential proposes how the ions follow a strain or a field, and directions in which it slides are pinned. That can leave one cell's modulus a fifth too high. The moduli are Voigt's averages, an upper bound. Neighbours are counted within 0.4 Å of the sum of their covalent radii but not across four-membered rings, and their means are over the atoms. The mean bond length averages each kind of bond's median. The formation energy is from the elements' crystals and molecules, whose runs had their own cutoff and k-meshes, with no correction. The electrons' responses are plain r²SCAN's. The spectrum is of independent electrons on a finer mesh, with the empty bands raised by HSE06's shift. Tauc's line is fitted where α is 100,000 to 400,000 per cm. The index is at 1550 nm, from that spectrum alone. The index leaves out the defects' absorption, below the Tauc gap or under 0.25 eV in r²SCAN. A nearly gapless cell's index can be a fifth from the others'.", "check_against_measurements": {"summary": "Against measurements on chalcogenide films and glasses, this method's mean error, and its root-mean-square error in a change, were: density 3% low and 4% (32 cases, and 1 with no value); Young's modulus 14% low and 20% (32 cases); index 7% high and 11% (18 cases); dielectric constant κ 4% high and 24% (8 cases, and 2 with no value); Tauc gap 22% low and 29% (27 cases). Over amorphous materials of all sorts, they were 1% high and 2% for 50 bond lengths, and 1% high and 13% for 53 coordination numbers. Between like materials the Tauc gap did no better than predicting no change. There were too few cases to judge dielectric constant κ. No formation energy or thermal conductivity was compared.", "properties": {"density": {"bar": "met", "least_change_taken_as_resolved": "10%"}, "Young's modulus": {"bar": "missed, with an error in a change of 20%, against a bar of 13% and 44% for predicting no change", "least_change_taken_as_resolved": "22%"}, "refractive index": {"bar": "missed, with an error in a change of 11%, against a bar of 3.5% and 22% for predicting no change", "least_change_taken_as_resolved": "13%"}, "mean bond length": {"bar": "missed, with an error in a change of 2.7% among films, against a bar of 2% and 22% for predicting no change", "least_change_taken_as_resolved": "4%"}, "mean coordination number": {"bar": "missed, with an error in a change of 13% (15% among films), against a bar of 10% and 69% for predicting no change", "least_change_taken_as_resolved": "17%"}}, "failed": {"Tauc gap, between like materials": "an error in a change of 29%, against a bar of 9% and 24% for predicting no change"}}, "atoms_in_the_cell": {"Ag": 21, "As": 35, "S": 22, "Se": 23}, "density_g_per_cm3": 5.158, "youngs_modulus_gpa": 26.036, "mean_coordination": 3.624, "mean_bond_length_angstrom": 2.558, "formation_energy_ev_per_atom": -0.035, "bulk_modulus_gpa": 27.803, "shear_modulus_gpa": 9.687, "failures": [], "structure_from_the_learned_potential": {"cubic_cell_side_angstrom": 13.225, "positions_angstrom": {"Ag": [[4.314, 9.885, 12.221], [8.141, 6.896, 6.72], [12.929, 6.354, 8.87], [1.148, 2.022, 5.358], [10.4, 6.157, 4.964], [12.239, 0.091, 4.901], [10.358, 2.118, 11.876], [2.623, 0.305, 7.724], [9.58, 8.832, 4.919], [3.693, 2.002, 2.111], [8.402, 11.383, 5.219], [4.996, 12.506, 0.675], [7.597, 2.202, 9.331], [9.047, 2.963, 1.072], [10.458, 2.87, 8.949], [7.74, 9.548, 2.87], [13.183, 10.602, 3.941], [0.99, 5.374, 2.94], [0.923, 12.233, 11.795], [7.699, 6.673, 3.88], [4.363, 8.178, 5.18]], "As": [[4.745, 7.649, 9.099], [5.587, 3.502, 6.373], [6.05, 5.859, 7.858], [10.626, 12.242, 10.535], [9.652, 8.637, 8.138], [0.21, 1.511, 1.791], [9.677, 10.161, 12.993], [10.813, 2.237, 4.512], [3.068, 5.739, 6.541], [10.372, 6.645, 0.805], [12.069, 8.5, 7.75], [6.158, 2.275, 12.547], [1.518, 8.461, 10.812], [10.394, 12.651, 2.108], [2.807, 9.589, 2.091], [8.819, 3.131, 5.851], [4.236, 5.061, 3.413], [5.832, 12.349, 10.17], [1.732, 3.037, 9.042], [13.171, 10.6, 8.427], [4.551, 11.228, 4.615], [11.748, 8.198, 2.152], [12.5, 5.357, 6.501], [6.453, 9.444, 8.641], [3.854, 6.989, 0.915], [8.331, 5.422, 11.282], [11.595, 12.105, 7.232], [0.097, 5.993, 12.686], [2.981, 12.94, 3.738], [6.431, 12.821, 7.342], [11.88, 0.533, 9.024], [11.637, 4.254, 3.24], [1.788, 3.308, 12.32], [9.454, 5.224, 2.597], [4.752, 11.195, 8.163]], "S": [[1.153, 6.067, 5.394], [8.959, 1.484, 7.318], [6.179, 4.192, 4.218], [0.495, 7.262, 1.41], [12.6, 7.507, 11.18], [12.057, 10.474, 10.368], [11.741, 9.934, 0.701], [0.793, 0.123, 9.495], [9.545, 4.845, 7.087], [10.286, 4.415, 10.878], [1.707, 9.898, 12.409], [3.376, 3.396, 6.126], [5.379, 7.736, 12.82], [1.534, 2.895, 3.01], [2.18, 9.153, 4.119], [5.183, 7.082, 3.075], [0.186, 3.424, 10.675], [8.559, 11.556, 1.281], [7.351, 4.235, 13.032], [4.244, 4.683, 1.16], [1.645, 1.225, 0.029], [10.694, 11.433, 3.955]], "Se": [[9.436, 11.185, 7.744], [6.272, 12.947, 4.869], [5.155, 10.511, 2.374], [7.887, 0.928, 11.625], [3.211, 8.441, 7.468], [3.471, 2.684, 10.776], [11.606, 13.125, 12.492], [2.224, 5.462, 8.783], [3.924, 12.431, 11.576], [1.479, 12.585, 5.586], [4.955, 1.293, 8.184], [2.376, 6.35, 11.921], [7.036, 8.907, 5.348], [9.31, 8.059, 10.31], [11.883, 3.201, 0.95], [8.506, 8.168, 0.645], [12.717, 3.073, 7.028], [6.468, 4.574, 9.836], [6.853, 10.229, 10.88], [9.065, 1.288, 3.067], [1.74, 11.805, 2.002], [12.034, 8.464, 5.377], [6.084, 1.443, 1.579]]}}, "structure_relaxed_by_dft": {"cubic_cell_side_angstrom": 13.361, "positions_angstrom": {"Ag": [[4.479, 9.357, 11.946], [8.389, 6.838, 6.812], [0.012, 6.502, 8.904], [1.218, 1.889, 5.49], [10.662, 6.326, 4.965], [12.422, 0.037, 4.968], [10.117, 2.205, 11.805], [2.625, 0.337, 7.831], [9.718, 8.991, 5.191], [3.69, 2.302, 2.183], [8.779, 11.641, 5.374], [4.708, 12.834, 0.463], [7.799, 2.081, 9.454], [9.183, 2.93, 1.061], [10.564, 3.077, 9.043], [7.87, 9.958, 3.204], [0.057, 10.643, 3.935], [1.15, 5.357, 2.871], [0.768, 12.348, 12.237], [8.008, 6.872, 3.966], [4.238, 8.702, 5.013]], "As": [[4.947, 7.701, 9.012], [5.716, 3.397, 6.273], [6.191, 5.756, 7.797], [10.653, 12.533, 10.659], [9.86, 8.593, 8.306], [0.132, 1.489, 1.739], [9.446, 10.178, 13.232], [10.961, 2.188, 4.478], [3.247, 5.778, 6.653], [10.124, 6.658, 0.727], [12.342, 8.611, 7.912], [6.111, 2.383, 12.661], [1.758, 8.719, 11.483], [10.653, 12.674, 2.09], [2.948, 9.988, 1.715], [8.992, 3.043, 5.885], [4.495, 5.63, 3.839], [5.48, 12.336, 10.317], [1.822, 2.978, 9.021], [0.141, 11.018, 8.905], [4.851, 11.376, 4.538], [11.543, 8.134, 2.055], [12.849, 5.535, 6.558], [6.64, 9.561, 8.55], [3.931, 7.29, 1.089], [8.241, 5.465, 11.369], [11.903, 12.178, 7.356], [13.196, 6.064, 12.648], [3.209, 13.184, 4.02], [6.513, 12.976, 7.55], [11.978, 0.594, 9.086], [11.804, 4.292, 3.236], [1.719, 3.332, 12.31], [9.53, 5.212, 2.674], [4.834, 11.261, 8.097]], "S": [[1.337, 6.128, 5.379], [9.212, 1.477, 7.454], [6.355, 4.452, 4.208], [0.111, 7.143, 1.368], [12.872, 7.707, 11.141], [12.039, 10.707, 10.579], [11.546, 9.886, 0.529], [0.73, 13.241, 9.652], [9.816, 4.799, 6.991], [10.25, 4.541, 11.024], [1.125, 9.952, 13.204], [3.533, 3.432, 5.878], [5.252, 7.232, 12.731], [1.428, 2.727, 3.086], [2.073, 9.148, 3.57], [5.46, 7.479, 2.941], [0.187, 3.346, 10.576], [8.667, 11.717, 1.47], [7.423, 4.232, 13.222], [3.59, 5.04, 1.787], [1.578, 1.306, 13.317], [10.999, 11.467, 3.954]], "Se": [[9.733, 11.212, 7.837], [6.578, 13.056, 5.092], [5.477, 10.918, 2.297], [7.761, 0.892, 11.784], [3.261, 8.328, 7.438], [3.428, 2.477, 10.87], [11.594, 0.185, 12.575], [2.406, 5.371, 8.9], [3.628, 11.756, 11.745], [1.567, 12.571, 5.717], [4.974, 1.361, 8.191], [2.231, 6.4, 12.348], [7.148, 8.873, 5.49], [9.309, 8.139, 10.459], [11.974, 3.326, 0.996], [8.315, 8.25, 0.953], [12.971, 3.211, 7.012], [6.531, 4.445, 9.82], [6.888, 10.395, 10.833], [9.287, 1.195, 3.032], [2.085, 12.322, 2.072], [12.219, 8.572, 5.569], [5.96, 1.47, 1.516]]}}, "run_times": ["melt and quench on the learned potential PET-MAD-S 1.6 (with VASP's single points, to correct its pressure), 6 runs (99 to 101 atoms): 3,956 to 4,280 s each on 4 vCPUs (AMD EPYC, Intel Xeon).", "r²SCAN+rVV10 relaxation in VASP, 6 runs (99 to 101 atoms): 509 to 2,115 s each on 16 vCPUs (AMD EPYC, Intel Xeon).", "a step, with no result, 4 runs: 83 to 141 s each on 16 vCPUs (AMD EPYC, Intel Xeon).", "r²SCAN+rVV10 elastic constants in VASP, 6 runs (99 to 101 atoms): 745 to 1,544 s each on 16 vCPUs (AMD EPYC, Intel Xeon).", "HSE06 levels in VASP, 4 runs (99 to 101 atoms): 277 to 334 s each on 16 vCPUs (AMD EPYC).", "r²SCAN optical spectrum in VASP, 4 runs (99 to 101 atoms): 554 to 976 s each on 16 vCPUs (AMD EPYC)."]}